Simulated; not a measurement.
{"formula": "FeSb2O6", "space_group": "P4_2/mnm", "property": "relaxed structure and formation energy", "method": {"name": "r²SCAN+U (U = 2.5 eV on Fe)", "program": "dft", "known_error": "On oxides and halides with a U in our tests, it missed measured formation enthalpies by 0.03 eV per atom and volumes by 1% on average. Its competing phases and elements may have used any of our builds. Put on one zero, their energies agreed within 0.13 meV per atom in nine of ten, but about one magnetic run in fifty ended in another state."}, "notes": ["A learned potential took the relaxation's first steps, and DFT finished it. No distortion of lower symmetry was looked for, except any that an order of spins or orbitals brings, so the crystal may be unstable against one.", "The values with spin–orbit coupling rest on a further run, with no atom moved and the spins started along c. All the others leave it out.", "The hull is built from a list of measured and predicted phases of these elements, in the same method. Most of those were relaxed by a learned potential and then loosely by DFT, which in a few left the potential's cell as it was.", "The energies of the metals with a U, and of O₂, F₂ and Cl₂, each have a shift that is fitted to measured formation enthalpies.", "A label such as O1 counts that element's sites, in the structure's order.", "The formation energy is relative to Fe's fitted energy, rhombohedral Sb and O₂'s fitted energy.", "r²SCAN+U can choose the wrong magnetic order, or give one to a crystal that really has none."], "caution": "Some of these results are doubtful; see the notes after them.", "values": {"formation_energy_eV_per_atom": -1.679, "energy_above_hull_meV_per_atom": 0, "band_gap_eV": 0.0, "states_at_fermi_level_per_eV_per_atom": 0.02, "unenhanced_sommerfeld_coefficient_mJ_per_K2_per_mol_of_atoms": 0.05, "density_g_per_cm3": 6.36, "volume_Å3_per_atom": 11.46, "magnetic_order": "antiferromagnetic", "kind_of_order_is_decided_in_this_method": false, "net_moment_μB_per_formula_unit": 0.0, "formation_energy_with_spin_orbit_eV_per_atom": -1.67, "band_gap_with_spin_orbit_eV": 0.0, "states_at_fermi_level_with_spin_orbit_per_eV_per_atom": 0.019, "dimensions_of_bonding": 3, "is_polar": false, "nearest_neighbours_Å": {"Sb–O": 1.99, "Fe–O": 2.07}, "neighbours": {"Fe": "6 O (2 at 2.07 and 4 at 2.11 Å) [FeO₆ octahedron, angles 78 to 102°]", "Sb": "6 O (4 at 1.99 and 2 at 2.01 Å) [SbO₆ octahedron, angles 77 to 100°]", "O1": "2 Sb at 2.01 Å and 1 Fe at 2.07 Å", "O2": "2 Sb at 1.99 Å and 1 Fe at 2.11 Å"}, "shortest_distances_of_other_pairs_Å": {"Fe–Sb": 3.12, "Sb–Sb": 3.15}, "lowest_mixture_of_other_formulas": [{"formula": "FeSbO4", "space_group": "I4_1md", "share_of_atoms": 0.667, "formation_energy_eV_per_atom": -1.694, "structure_is_from": "the Materials Project"}, {"formula": "SbO2", "space_group": "C2/c", "share_of_atoms": 0.333, "formation_energy_eV_per_atom": -1.597, "structure_is_from": "the Materials Project"}], "energy_above_that_mixture_meV_per_atom": -18}, "structure": {"cell": {"a": 4.688, "c": 9.388}, "sites": [["Fe", "2a", 0, 0, 0], ["Sb", "4e", 0, 0, 0.3322], ["O", "4f", 0.3119, 0.3119, 0], ["O", "8j", 0.2999, 0.2999, 0.3254]], "relaxed_in": "r²SCAN+U (U = 2.5 eV on Fe)", "before_relaxation": {"source": "a calculated one from the Materials Project", "space_group": "P4_2/mnm", "cell": {"a": 4.681, "c": 9.406}, "sites": [["Fe", "2a", 0, 0, 0], ["Sb", "4e", 0, 0, 0.3324], ["O", "4f", 0.3098, 0.3098, 0], ["O", "8j", 0.3026, 0.3026, 0.3285]]}}, "notes_on_the_results": {"notes": ["The states at the Fermi level are averaged over about 0.1 eV. The mesh of k-points doesn't resolve so few, so they and the Sommerfeld coefficient are only rough.", "Through its 6 O, Fe shares edges with 2 Sb, and corners with 8 Sb. Through its 6 O, Sb shares edges with 1 Fe and 1 Sb, and corners with 4 Fe and 4 Sb (Sb–O–Sb 134°).", "Another structure of this formula, one built by analogy with a form of MnSb₂O₆, in space group P321, lies 25 meV per atom above the crystal.", "The relaxed crystal is itself among the listed phases, one from the Materials Project, and the Materials Project or the COD lists a sample in its space group.", "The magnetic order is undecided, since the lowest states are too close to rank with confidence.", "Occupations of the d shells' natural orbitals, out of 1 for each spin, with U = 2.5 eV on Fe: Fe, majority 1.00 × 2, 0.99 × 3 and minority 0.96, 0.12, 0.09, 0.03 × 2.", "The electrons with a U may settle in several states, and this is the lowest that a search found in this cell.", "Any gap is under 0.05 eV, as the valence and conduction bands touch or nearly do. They are at most 0.01 eV apart.", "With spin–orbit coupling it has no gap, as the valence and conduction bands touch. Without it there is none, as they touch.", "The crystal comes out as a metal with its U, which suits insulators: a U favours moments, and an order of charges or orbitals that would open a gap can be missed."]}, "run_times": {"relaxation_and_ground_state": ["r²SCAN+U single point, 8 runs: from 12 s (18 atoms, 75 k-points, spin-polarised) to 32 s (36 atoms, 12 k-points, spin-polarised, light settings) on 4 vCPUs (AMD EPYC), summing to 2.5 min.", "r²SCAN+U single point, 6 runs (spin-polarised): from 15 s (36 atoms, 64 k-points, light settings) to 74 s (36 atoms, 216 k-points) on 16 vCPUs (AMD EPYC), summing to 2.7 min.", "r²SCAN+U search for the lowest filling of the orbitals, 2 runs (spin-polarised, light settings): 27 s (36 atoms, 12 k-points) and 53 s (18 atoms, 18 k-points) on 4 vCPUs (AMD EPYC).", "r²SCAN+U relaxation (18 atoms, 192 k-points, spin-polarised, 5 steps): 16 s on 16 vCPUs (AMD EPYC).", "r²SCAN+U single point with band energies, 2 runs (36 atoms, 216 k-points, spin-polarised): 73 s (bands at 11 k-points) and 3.0 min (bands at 130 k-points) on 16 vCPUs (AMD EPYC).", "r²SCAN+U single point with density of states (36 atoms, 54 k-points, 432-point k-mesh for the density of states, spin-polarised): 99 s on 16 vCPUs (AMD EPYC).", "r²SCAN+U+SOC single point with density of states (36 atoms, 54 k-points, 432-point k-mesh for the density of states): 14 min on 32 vCPUs (AMD EPYC).", "r²SCAN+U+SOC single point with band energies (36 atoms, 54 k-points, bands at 13 k-points): 9.4 min on 16 vCPUs (AMD EPYC).", "Together these used 13 vCPU-hours."]}}